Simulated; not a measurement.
{"formula": "BaPd12Si6", "space_group": "R-3m", "property": "orbital make-up of the electronic states", "method": {"name": "r²SCAN, with Löwdin's projections of the states", "program": "our DFT code", "known_error": "In our tests on 61 crystals, our DFT code and VASP agreed within 0.05 eV on a centre and 1 point on a share nine times in ten, but another choice of orbitals often changes a share by 10 to 60% of itself, and typically moves a centre by 0.1 eV, or by 0.3 for an early metal's d and 0.7 for a metal's p."}, "notes": ["Our DFT code projects the states on free atoms' orbitals, made orthogonal by Löwdin's method, and our own script averages over energy, so counts and shares are approximate.", "A shell's centre is the mean energy of the middle 80% of its filled states, over all its element's atoms, and its marks are the means around their 10% and 90% points. Its count includes its share of the bonds, so a formally empty shell has one too.", "Energies are from the Fermi level, and states are counted down to −12 eV, or −17 for Ba 5p and Si 3p. A shell may have gaps between its marks, so its centre is a mean and needn't be a level. Weight in a distant band can pull a mark far out, and the centre too.", "Densities of states are of both spins, and are converged to about 5%, except beside narrow peaks and in dips. Those at the Fermi level are averaged over about 0.1 eV, so beside a steep edge they take in its tail.", "The rest of the states lies in shells that aren't named, such as most elements' outer s, or in no orbital, as between the atoms. Most metals' empty p shells aren't projected on, so their neighbours' counts and shares take in part of that weight.", "The empty d shell of Ba is projected on for the shares, and not for the counts.", "The d shell of Ba is wide enough to take in part of the neighbours' states, so its weight at the Fermi level can be too high.", "These states are calculated without spin–orbit coupling, which would split Ba 5p."], "structure": {"cell": {"a": 11.266, "c": 8.511}, "sites": [["Ba", "3a", 0, 0, 0], ["Pd", "18g", 0.3719, 0, 0.5], ["Pd", "18h", 0.0916, 0.9084, 0.3601], ["Si", "18h", 0.1437, 0.8563, 0.6147]], "relaxed_in": "r²SCAN", "starting_structure": "a calculated one from the Alexandria database"}, "values": {"filled_shells": {"Ba 5p": {"electrons_per_atom": 6.0, "centre_eV": -13.73, "lower_mark_eV": -13.8, "upper_mark_eV": -13.4}, "Pd 4d": {"electrons_per_atom": 9.3, "centre_eV": -3.77, "lower_mark_eV": -5.9, "upper_mark_eV": -1.9}, "Si 3p": {"electrons_per_atom": 2.8, "centre_eV": -4.32, "lower_mark_eV": -6.7, "upper_mark_eV": -0.7}}, "states_at_the_fermi_level_per_eV_per_atom": 0.46, "mean_states_per_eV_per_atom_in_ranges_from_the_fermi_level": {"−1.5 to 0 eV": 0.37, "−0.3 to 0 eV": 0.35, "0 to 0.3 eV": 0.41, "0 to 1.5 eV": 0.32}, "shares_at_the_fermi_level_percent": {"Pd 4d": 37, "Si 3p": 37, "Ba 5d": 11, "the rest": 15}, "states_at_the_fermi_level_per_eV_per_atom_of_its_element": {"Ba 5d": 0.96, "Pd 4d": 0.27, "Si 3p": 0.54}}, "ground_state": {"method": "r²SCAN", "program": "our DFT code", "energy_above_hull_meV_per_atom": 10, "magnetic_order": "none"}, "notes_on_the_results": {"notes": ["Within 1.5 eV of the Fermi level the density of states, per eV and atom and averaged over about 0.1 eV, is highest (0.53) at the lower end of that range. Within 1.5 eV of the Fermi level it is lowest (0.21) at +1.35 eV."]}, "run_times": {"this_property": ["Our DFT code, r²SCAN single point with density of states, 2 runs (19 atoms, 6×6×6 k-mesh, 10×10×10 k-mesh for the density of states): 56 to 67 s each on 16 vCPUs (Intel Xeon).", "Of these, the runs added for the analysis of the shells (methods run: r²SCAN) used 15 vCPU-minutes.", "Of these, the runs added for the analysis of the Fermi level (methods run: r²SCAN) used 18 vCPU-minutes.", "A calculation may also rest on runs that weren't added for it."]}}